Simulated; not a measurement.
{"formula": "MnNi6Ge", "space_group": "P4/mmm", "property": "surface energy and work function", "of": {"face": "(2 0 1)", "termination": "MnNi6Ge, with MnNi6Ge at 2.05 Å beneath it as cut"}, "method": {"name": "r²SCAN on a slab", "program": "dft", "known_error": "In our r²SCAN tests on four faces of Fe and Ni, work functions were 0.25 to 1.0 eV too low, and Fe's mean surface energy matched measurement; other magnets' are untested."}, "notes": ["The slab was started in the crystal's magnetic order, and no other was tried at the face.", "The surface stress is rough: in our test on one face of a metal, it went from 0.8 to 1.9 N/m with the mesh and the thickness.", "The moments are sizes, for each element's outermost atoms, however deep those lie. Each is within a sphere whose radius is about 0.4 of its atom's shortest bond, so a change in that bond at the face changes the value by that alone.", "The cut breaks 27.6 Ni–Ni (2.50 to 2.51 Å), 13.8 Mn–Ni (2.50 to 2.51 Å) and 13.8 Ni–Ge (2.50 Å) bonds per nm², for the two new faces together.", "The slab is bare and stoichiometric. A learned potential (PET-OMat) chose its cut and starting positions, from which r²SCAN relaxed it. A reconstruction may have been missed, and no other thickness was tried.", "The remaining notes are on the crystal's structure and ground state.", "r²SCAN can give a metal moments that are too large, or that the real one lacks, and can choose the wrong order."], "structure": {"cell": {"a": 5.009, "c": 3.548}, "sites": [["Mn", "1a", 0, 0, 0], ["Ni", "2f", 0, 0.5, 0], ["Ni", "4k", 0.2505, 0.2505, 0.5], ["Ge", "1c", 0.5, 0.5, 0]], "relaxed_in": "r²SCAN", "starting_structure": "a calculated one from the Alexandria database", "slab": {"atoms": 48, "thickness_A": 12.3, "surface_cell": {"a": 5.01, "b": 8.68, "gamma": 90.0}}}, "values": {"surface_energy_J_per_m2": 1.91, "work_function_eV": 4.74, "tensile_surface_stress_averaged_over_directions_N_per_m": 2.2, "outer_atoms_move_out_from_slab_middle_A": {"Ni": -0.06, "Mn": 0.12, "Ge": 0.05}, "moment_within_spheres_of_topmost_atoms_μB": {"Ni": 0.6, "Mn": 3.86}, "their_moment_within_spheres_in_the_crystal_μB": {"Ni": 0.54, "Mn": 3.55}}, "ground_state": {"method": "r²SCAN", "program": "dft", "energy_above_hull_meV_per_atom": 18, "magnetic_order": "ferromagnetic"}, "run_times": {"this_property": ["The learned potential PET-OMat, first guess at the structure, which DFT may not use (8 atoms): 9 s on 4 vCPUs (Intel Xeon).", "The learned potential PET-OMat, screening and relaxations of candidate slabs, 3 runs (at most 96 atoms): from 23 s (1 face) to 98 s (13 faces) on 16 vCPUs (Intel Xeon), summing to 2.7 min.", "r²SCAN relaxation in a fixed cell, 4 runs (spin-polarised, cell with vacuum): from 1.8 min (24 atoms, 88 k-points, 4 steps) to 2.9 min (48 atoms, 48 k-points, 5 steps) on 16 vCPUs (Intel Xeon), summing to 9.7 min.", "r²SCAN single point, 8 runs (spin-polarised): from 26 s (8 atoms, 2,288 k-points) to 4.7 min (48 atoms, 77 k-points, cell with vacuum) on 16 vCPUs, summing to 14 min.", "Together these used 7.1 vCPU-hours.", "These runs were for 4 cuts of its faces together."]}}